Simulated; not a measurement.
{"formula": "Sr2InSn2", "space_group": "P4/mnc", "property": "plasma frequency and Fermi velocity", "method": {"name": "r²SCAN", "program": "The DFT code and BoltzTraP2 26.3.1", "known_error": "In our tests on 28 metals, its plasma frequencies missed the measured ones by 13% in the median and were mostly too high, most of all in the magnets Fe and FeSn, at 1.7 and 2.6 times the measured."}, "notes": ["BoltzTraP2 interpolated the bands from 100 irreducible k-points. The sums over the Fermi surface are at 300 K, without spin–orbit coupling. The plasma frequency is Drude's, unscreened. All electrons are taken to have one mean free path λ, which isn't calculated. Correlations that make electrons heavier are left out."], "values": {"plasma_frequency_eV": 2.58, "rms_fermi_velocity_1e5_m_per_s": 5.76, "resistivity_times_mean_free_path_1e-16_ohm_m2": 46.3, "lowest_plasma_frequency_eV": 1.1, "highest_plasma_frequency_eV": 3.06, "resistivity_times_mean_free_path_along_best_axis_1e-16_ohm_m2": 33.7, "resistivity_times_mean_free_path_along_worst_axis_1e-16_ohm_m2": 183}, "structure": {"cell": {"a": 7.98, "c": 10.137}, "sites": [["Sr", "8h", 0.1677, 0.3264, 0], ["In", "4e", 0, 0, 0.2122], ["Sn", "8g", 0.1307, 0.6307, 0.25]], "relaxed_in": "r²SCAN", "starting_structure": "a calculated one from the Alexandria database"}, "ground_state": {"method": "r²SCAN", "program": "dft", "energy_above_hull_meV_per_atom": 69, "magnetic_order": "none"}, "notes_on_the_results": {"notes": ["The plasma frequency is 3.06 eV in the ab plane and 1.10 along c, with a root mean square of 2.58. On their own k-mesh, these sums have 0.25 states per eV and atom at the Fermi level.", "The resistivity times λ is 33.7 × 10⁻¹⁶ Ω m² in the ab plane and 183 along c, with a harmonic mean of 46.3.", "The remaining notes are on the crystal's structure and ground state.", "Another structure of this formula, one from Alexandria in space group C2/m, lies 26 meV per atom below the crystal."]}, "run_times": {"this_property": ["r²SCAN single point with band energies, 5 runs (20 atoms, 72 k-points): from 12 s (bands at 20 k-points) to 3.6 min (bands at 320 k-points) on 16 vCPUs (Intel Xeon), summing to 7.6 min.", "BoltzTraP2, band interpolation and Boltzmann transport, 3 runs (20 atoms, 8 bands): from 2 s (20 irreducible k-points) to 4 s (48 irreducible k-points) on 4 vCPUs (AMD EPYC), summing to 9 s.", "Together these used 2.0 vCPU-hours."]}}